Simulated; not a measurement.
{"formula": "Sc6NiRh5", "space_group": "Immm", "property": "orbital make-up of the electronic states", "method": {"name": "r²SCAN, with Löwdin's projections of the states", "program": "our DFT code", "known_error": "In our tests on 61 crystals, our DFT code and VASP agreed within 0.05 eV on a centre and 1 point on a share nine times in ten, but another choice of orbitals often changes a share by 10 to 60% of itself, and typically moves a centre by 0.1 eV, or by 0.3 for an early metal's d and 0.7 for a metal's p."}, "notes": ["Our DFT code projects the states on free atoms' orbitals, made orthogonal by Löwdin's method, and our own script averages over energy, so counts and shares are approximate.", "A shell's centre is the mean energy of the middle 80% of its filled states, over all its element's atoms, and its marks are the means around their 10% and 90% points. Its count includes its share of the bonds, so a formally empty shell has one too.", "Energies are from the Fermi level, and states are counted down to −12 eV, or −17 for Sc 3d. A shell may have gaps between its marks, so its centre is a mean and needn't be a level. Weight in a distant band can pull a mark far out, and the centre too.", "Densities of states are of both spins, and are converged to about 5%, except beside narrow peaks and in dips. Those at the Fermi level are averaged over about 0.1 eV, so beside a steep edge they take in its tail.", "The rest of the states lies in shells that aren't named, such as most elements' outer s, or in no orbital, as between the atoms. Most metals' empty p shells aren't projected on, so their neighbours' counts and shares take in part of that weight.", "The d shell of Sc is wide enough to take in part of the neighbours' states, so its weight in the filled states and at the Fermi level can be too high."], "structure": {"cell": {"a": 4.531, "b": 6.397, "c": 13.593}, "sites": [["Sc", "4g", 0, 0.2481, 0], ["Sc", "8l", 0, 0.251, 0.3342], ["Ni", "2b", 0, 0.5, 0.5], ["Rh", "2c", 0.5, 0.5, 0], ["Rh", "4i", 0, 0, 0.1665], ["Rh", "4j", 0.5, 0, 0.3337]], "relaxed_in": "r²SCAN", "starting_structure": "a calculated one from the Alexandria database"}, "values": {"filled_shells": {"Sc 3d": {"electrons_per_atom": 1.8, "centre_eV": -2.67, "lower_mark_eV": -4.2, "upper_mark_eV": -0.7}, "Ni 3d": {"electrons_per_atom": 8.9, "centre_eV": -2.09, "lower_mark_eV": -3.1, "upper_mark_eV": -1.4}, "Rh 4d": {"electrons_per_atom": 8.4, "centre_eV": -2.99, "lower_mark_eV": -4.1, "upper_mark_eV": -1.8}}, "states_at_the_fermi_level_per_eV_per_atom": 0.5, "mean_states_per_eV_per_atom_in_ranges_from_the_fermi_level": {"−1.5 to 0 eV": 0.4, "−0.3 to 0 eV": 0.36, "0 to 0.3 eV": 0.59, "0 to 1.5 eV": 0.81}, "shares_at_the_fermi_level_percent": {"Sc 3d": 36, "Rh 4d": 29, "Ni 3d": 13, "the rest": 22}, "states_at_the_fermi_level_per_eV_per_atom_of_its_element": {"Sc 3d": 0.35, "Ni 3d": 0.78, "Rh 4d": 0.35}}, "ground_state": {"method": "r²SCAN", "program": "our DFT code", "energy_above_hull_meV_per_atom": 12, "magnetic_order": "none"}, "notes_on_the_results": {"notes": ["Within 1.5 eV of the Fermi level the density of states, per eV and atom and averaged over about 0.1 eV, is highest (1.31) at the upper end of that range. Within 1.5 eV of the Fermi level it is lowest (0.29) at −0.40 eV."]}, "run_times": {"this_property": ["Our DFT code, r²SCAN single point with density of states (12 atoms, 8×8×8 k-mesh, 15×15×15 k-mesh for the density of states): 58 s on 16 vCPUs (AMD EPYC)."]}}